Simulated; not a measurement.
{"formula": "AgMnIrO6", "space_group": "P-31c", "property": "band gap", "method": {"name": "HSE06, without phonons or spin–orbit coupling", "program": "dft", "known_error": "In our tests HSE06 and r²SCAN disagreed on which magnets are half-metals, as on Co₂MnSi and Co₂FeSi, and we have no test of one spin's gap against measurement."}, "notes": ["HSE06 exaggerates a metal's splitting of the spins, and can make a half-metal of one that really has no such gap, or no moments.", "The calculation keeps the crystal's symmetry, so it could miss a gap that needs orbitals or charges to order, or atoms to pair.", "Spin–orbit coupling, which is left out, can open a gap in a partly filled 4d or 5d shell.", "The remaining notes are on the crystal's structure and ground state.", "Without a U, r²SCAN can turn an insulating oxide or halide with moments into a metal.", "The magnetic orders were compared without spin–orbit coupling, which is strong on Ir, and can change which is lowest.", "r²SCAN can give a metal moments that are too large, or that the real one lacks, and can choose the wrong order."], "caution": "The crystal's structure or ground state is in some doubt; see the notes after the results.", "values": {"band_gap_eV": 0.0, "gap_of_one_spin_eV": 0.68}, "structure": {"cell": {"a": 5.036, "c": 9.296}, "sites": [["Ag", "2b", 0, 0, 0], ["Mn", "2c", "1/3", "2/3", 0.25], ["Ir", "2d", "2/3", "1/3", 0.25], ["O", "12i", 0.0045, 0.3756, 0.1381]], "relaxed_in": "r²SCAN", "starting_structure": "a calculated one from the Alexandria database"}, "ground_state": {"method": "r²SCAN", "program": "dft", "energy_above_hull_meV_per_atom": 50, "band_gap_eV": 0.0, "band_gap_with_spin_orbit_eV": 0.0, "magnetic_order": "ferrimagnetic", "kind_of_order_is_decided_in_this_method": false}, "notes_on_the_results": {"notes": ["The valence and conduction bands overlap, by at least 0.31 eV.", "It is a half-metal in HSE06: the majority spin has a gap of 0.68 eV, with the Fermi level about 0.2 eV above the gap's lower edge.", "In r²SCAN it isn't a half-metal.", "The remaining notes are on the crystal's structure and ground state.", "The magnetic order is undecided, since the lowest states are too close to rank with confidence.", "The Ir ions lie on a symmetry axis and, by a rough count from the net moment, may have their d level partly filled. Uniform strains that split it led to no clearly lower state, but no run started from a Jahn–Teller distortion that alternates from ion to ion. So r²SCAN could have missed a gap that needs such a distortion, or an order of the orbitals or charges."]}, "run_times": {"this_property": ["HSE06 single point with band energies, 2 runs (18 atoms, 75 k-points, bands at 11 k-points, spin-polarised): 90 s to 1.8 min each on 16 vCPUs (AMD EPYC).", "PBEsol+U single point, 6 runs (18 atoms, 18 k-points, spin-polarised): 7 to 17 s each on 4 vCPUs (AMD EPYC), summing to 71 s.", "PBEsol+U search for the lowest filling of the orbitals (18 atoms, 18 k-points, spin-polarised, light settings): 45 s on 4 vCPUs (AMD EPYC).", "Together these used 61 vCPU-minutes."]}}